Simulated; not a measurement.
{"formula": "RbPtUTe3", "space_group": "Cmcm", "property": "magnetic ground state among collinear orders", "method": {"name": "r²SCAN+rVV10", "program": "dft", "known_error": "On compounds of Ce, Yb and the actinides in our tests, it told rightly whether a magnet has a net moment or is an antiferromagnet in 29 of 41, and gave moments to 30 of 43 that have no magnetic order. Its competing phases and elements may have used any of our builds. Put on one zero, their energies agreed within 0.13 meV per atom in nine of ten, but about one magnetic run in fifty ended in another state."}, "notes": ["The moments are spins alone, and a site's is that within a sphere whose radius is about 0.4 of its atom's shortest bond.", "A label such as Te1 counts that element's sites, in the structure's order.", "The values with spin–orbit coupling rest on a further run, with no atom moved and the spins started along c. All the others leave it out. A small change in an actinide's spin doesn't show that the coupling matters little.", "A partly filled 5f shell has several states in r²SCAN, and a calculation can end in one that is up to 0.1 eV per atom above the lowest, with another gap and another ranking of the magnetic orders. In our tests, r²SCAN's volumes for metals with moments on uranium ran from 4% too small to 7% too large.", "The moments on uranium are the spins alone, without the orbital moment, which opposes the spin and is usually as large or larger. The real moments on uranium, and their order, may be quite different, and in many such metals they vanish.", "DFT can miss strong correlation in the 5f bands of uranium, so the real states at the Fermi level may be quite different.", "r²SCAN+rVV10 can give a metal moments that are too large, or that the real one lacks, and can choose the wrong order."], "caution": "Some of these results are doubtful; see the notes after them.", "structure": {"cell": {"a": 4.142, "b": 16.649, "c": 11.123}, "sites": [["Rb", "4c", 0, 0.252, 0.25], ["Pt", "4c", 0, 0.5298, 0.25], ["U", "4a", 0, 0, 0], ["Te", "4c", 0, 0.9311, 0.25], ["Te", "8f", 0, 0.3699, 0.5594]], "relaxed_in": "r²SCAN+rVV10", "starting_structure": "a calculated one from the Alexandria database"}, "values": {"magnetic_order": "antiferromagnetic", "kind_of_order_is_decided_in_this_method": false, "net_moment_μB_per_formula_unit": 0.0, "site_moments_μB": {"Pt": [0.11, -0.11], "U": [2.09, -2.09], "Te1": [0.05, -0.05], "Te2": [0.08, -0.08]}, "with_spin_orbit": {"sizes_of_spin_moments_μB": {"U": 1.89}}, "without_it_on_the_same_k_points": {"sizes_of_spin_moments_μB": {"U": 2.08}}, "list_of_orders": [{"order": "the ground state's order (spins opposed in none of the U–U pairs at 4.14 Å, none at 5.56 Å and all at 8.58 Å)", "energy_meV_per_magnetic_atom": -2.1}, {"order": "parallel spins", "energy_meV_per_magnetic_atom": 0}, {"order": "spins opposed in none of the U–U pairs at 4.14 Å, half at 5.56 Å and all at 8.58 Å", "energy_meV_per_magnetic_atom": 9.0}, {"order": "spins opposed in none of the U–U pairs at 4.14 Å, half at 5.56 Å and none at 8.58 Å", "energy_meV_per_magnetic_atom": 11.4}, {"order": "spins opposed in all of the U–U pairs at 4.14 Å, half at 5.56 Å and half at 8.58 Å", "energy_meV_per_magnetic_atom": 70}]}, "ground_state": {"method": "r²SCAN+rVV10", "program": "dft", "energy_above_hull_meV_per_atom": 43}, "notes_on_the_results": {"notes": ["By their coarse meshes of k-points, the list's energies can be several meV off.", "The magnetic order is undecided, since the lowest states are too close to rank with confidence. One of them has a net moment of 1.8 μB per formula unit, and the values are for another. Spins are parallel out to 8.28 Å, and opposed in all of the U–U pairs at 8.58 Å and in none at 9.98 Å. The spins form alternating (010) layers, 8.3 Å apart.", "This is the lowest state found from ten collinear starts. The list's distances and energies, per U, are from rougher runs with fewer k-points, on the structure relaxed from parallel spins. With the full k-points, and relaxed only where that promised a gain, this state lies 1.8 meV per U below parallel spins. Relaxing this order promised next to no gain, so its structure is the one to which the parallel start relaxed. The list leaves out further states, from +21 up."]}}